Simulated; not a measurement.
{"formula": "Sr4PtZn3", "space_group": "Pmm2", "property": "relaxed structure and formation energy", "method": {"name": "r²SCAN", "program": "our DFT code", "known_error": "On alloys and other crystals with few anions or none in our tests, it missed measured formation enthalpies by 0.05 eV per atom and volumes by 1.5% on average. Its competing phases and elements may have used one too. Put on one zero, their energies agreed within 0.13 meV per atom in nine of ten, but about one magnetic run in fifty ended in another state."}, "notes": ["A learned potential took the relaxation's first steps, and DFT finished it. No distortion of lower symmetry was looked for, except any that an order of spins or orbitals brings, so the crystal may be unstable against one.", "The values with spin–orbit coupling rest on a further run, with no atom moved. All the others leave it out. In our tests on six compounds, our DFT code and VASP differed by 0.01 eV per atom on average in the coupling's effect on the formation energy.", "The hull is built from a list of measured and predicted phases of these elements, in the same method. Most of those were relaxed by a learned potential and then loosely by DFT, which in a few left the potential's cell as it was.", "In our tests the cohesive energies of 22 transition metals missed by 0.4 eV per atom on average, and a compound carries its elements' errors in proportion.", "The states at the Fermi level are averaged over about 0.1 eV.", "A label such as Sr1 counts that element's sites, in the structure's order.", "The formation energy is relative to fcc Sr (ferromagnetic in r²SCAN, unlike the real metal; the moments lower it by about 8 meV per atom), fcc Pt and hcp Zn.", "Our list of phases has no other structure of this formula, so none was compared."], "structure": {"cell": {"a": 4.541, "b": 4.494, "c": 11.712}, "sites": [["Sr", "1a", 0, 0, 0], ["Sr", "1b", 0, 0.5, 0.2994], ["Sr", "1c", 0.5, 0, 0.5258], ["Sr", "1d", 0.5, 0.5, 0.7964], ["Pt", "1a", 0, 0, 0.7134], ["Zn", "1b", 0, 0.5, 0.6057], ["Zn", "1c", 0.5, 0, 0.2103], ["Zn", "1d", 0.5, 0.5, 0.096]], "relaxed_in": "r²SCAN", "before_relaxation": {"source": "a calculated one from the Alexandria database", "space_group": "Pmm2", "cell": {"a": 4.521, "b": 4.544, "c": 11.814}, "sites": [["Sr", "1a", 0, 0, 0], ["Sr", "1b", 0, 0.5, 0.2999], ["Sr", "1c", 0.5, 0, 0.5263], ["Sr", "1d", 0.5, 0.5, 0.7963], ["Pt", "1a", 0, 0, 0.7154], ["Zn", "1b", 0, 0.5, 0.6033], ["Zn", "1c", 0.5, 0, 0.2118], ["Zn", "1d", 0.5, 0.5, 0.0943]]}}, "values": {"formation_energy_eV_per_atom": -0.419, "energy_above_hull_meV_per_atom": 1, "cohesive_energy_eV_per_atom": 2.58, "band_gap_eV": 0.0, "states_at_fermi_level_per_eV_per_atom": 0.67, "unenhanced_sommerfeld_coefficient_mJ_per_K2_per_mol_of_atoms": 1.58, "density_g_per_cm3": 5.15, "volume_Å3_per_atom": 29.88, "magnetic_order": "none", "formation_energy_with_spin_orbit_eV_per_atom": -0.406, "band_gap_with_spin_orbit_eV": 0.0, "states_at_fermi_level_with_spin_orbit_per_eV_per_atom": 0.65, "dimensions_of_bonding": 3, "is_polar": true, "nearest_neighbours_Å": {"Pt–Zn": 2.58, "Zn–Zn": 2.62, "Sr–Pt": 3.16, "Sr–Zn": 3.19}, "neighbours": {"Sr1": "6 Zn (2 at 3.35 and 4 at 3.39 Å), 1 Pt at 3.36 Å and 4 Sr at 3.99 Å", "Sr2": "7 Zn (2 at 3.29, 4 at 3.36 and 1 at 3.59 Å) and 6 Sr (4 at 4.15 and 2 at 4.16 Å)", "Sr3": "2 Pt at 3.16 Å, 5 Zn (4 at 3.33 and 1 at 3.70 Å) and 6 Sr (2 at 3.88 and 4 at 4.15 Å)", "Sr4": "3 Zn (2 at 3.19 and 1 at 3.51 Å), 4 Pt at 3.34 Å and 6 Sr (2 at 3.88 and 4 at 3.99 Å)", "Pt": "2 Zn at 2.58 Å (121° apart) and 7 Sr (2 at 3.16, 4 at 3.34 and 1 at 3.36 Å)", "Zn1": "2 Pt at 2.58 Å (121° apart) and 7 Sr (2 at 3.19, 4 at 3.33 and 1 at 3.59 Å)", "Zn2 and Zn3": "2 Zn at 2.62 Å (118° apart) and 7 Sr at 3.29 to 3.70 Å"}, "lowest_mixture_of_other_formulas": [{"formula": "SrZn", "space_group": "Pnma", "share_of_atoms": 0.5, "formation_energy_eV_per_atom": -0.201, "structure_is_from": "the Materials Project"}, {"formula": "Sr2PtZn", "space_group": "P2_1/m", "share_of_atoms": 0.5, "formation_energy_eV_per_atom": -0.639, "structure_is_by_analogy": true}], "energy_above_that_mixture_meV_per_atom": 1}, "notes_on_the_results": {"notes": ["The relaxed crystal is itself among the listed phases, one from Alexandria.", "No lower state came from starting with parallel spins."]}, "run_times": {"relaxation_and_ground_state": ["The learned potential PET-MAD, first guess at the structure, which DFT may not use (8 atoms): 11 s on 4 vCPUs (Intel Xeon).", "Our DFT code, r²SCAN single point, 5 runs (8 atoms): from 17 s (128 k-points, light settings) to 56 s (128 k-points, spin-polarised, light settings) on 4 vCPUs (AMD EPYC), summing to 3.3 min.", "Our DFT code, r²SCAN relaxation (8 atoms, 168 k-points, 5 steps): 13 s on 16 vCPUs (AMD EPYC).", "Our DFT code, r²SCAN single point with band energies (8 atoms, 196 k-points, bands at 186 k-points): 21 s on 16 vCPUs (AMD EPYC).", "Our DFT code, r²SCAN single point with density of states (8 atoms, 96 k-points, 768-point k-mesh for the density of states): 14 s on 16 vCPUs (AMD EPYC).", "Our DFT code, r²SCAN+SOC single point with density of states (8 atoms, 96 k-points, 768-point k-mesh for the density of states): 66 s on 16 vCPUs (AMD EPYC).", "Together these used 44 vCPU-minutes."]}}